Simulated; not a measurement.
{"formula": "WNi4Pt", "space_group": "F-43m", "property": "relaxed structure and formation energy", "method": {"name": "r²SCAN", "program": "dft", "known_error": "On magnetic metals in our tests, it missed measured formation enthalpies by 0.08 eV per atom and volumes by 2% on average. Its competing phases and elements may have used any of our builds. Put on one zero, their energies agreed within 0.13 meV per atom in nine of ten, but about one magnetic run in fifty ended in another state."}, "notes": ["A learned potential took the relaxation's first steps, and DFT finished it. No distortion of lower symmetry was looked for, except any that an order of spins or orbitals brings, so the crystal may be unstable against one.", "The values with spin–orbit coupling rest on a further run, with no atom moved and the spins started along c. All the others leave it out.", "The hull is built from a list of measured and predicted phases of these elements, in the same method. Most of those were relaxed by a learned potential and then loosely by DFT, which in a few left the potential's cell as it was.", "In our tests the cohesive energies of 22 transition metals missed by 0.4 eV per atom on average, and a compound carries its elements' errors in proportion.", "The states at the Fermi level are averaged over about 0.1 eV.", "The formation energy is relative to bcc W, ferromagnetic fcc Ni and fcc Pt.", "Our list of phases has no other structure of this formula, so none was compared."], "caution": "Some of these results are doubtful; see the notes after them.", "structure": {"cell": {"a": 6.569}, "sites": [["W", "4a", 0, 0, 0], ["Ni", "16e", 0.6251, 0.6251, 0.6251], ["Pt", "4c", 0.25, 0.25, 0.25]], "relaxed_in": "r²SCAN", "before_relaxation": {"source": "a calculated one from the Alexandria database", "space_group": "F-43m", "cell": {"a": 6.637}, "sites": [["W", "4a", 0, 0, 0], ["Ni", "16e", 0.6253, 0.6253, 0.6253], ["Pt", "4c", 0.25, 0.25, 0.25]]}}, "values": {"formation_energy_eV_per_atom": -0.11, "energy_above_hull_meV_per_atom": 22, "cohesive_energy_eV_per_atom": 5.49, "band_gap_eV": 0.0, "states_at_fermi_level_per_eV_per_atom": 0.72, "unenhanced_sommerfeld_coefficient_mJ_per_K2_per_mol_of_atoms": 1.69, "density_g_per_cm3": 14.38, "volume_Å3_per_atom": 11.81, "magnetic_order": "ferromagnetic", "kind_of_order_is_decided_in_this_method": true, "net_moment_μB_per_formula_unit": 1.16, "formation_energy_with_spin_orbit_eV_per_atom": -0.1, "band_gap_with_spin_orbit_eV": 0.0, "states_at_fermi_level_with_spin_orbit_per_eV_per_atom": 0.69, "dimensions_of_bonding": 3, "is_polar": false, "nearest_neighbours_Å": {"Ni–Ni": 2.32, "Ni–Pt": 2.72, "W–Ni": 2.72}, "neighbours": {"W": "12 Ni at 2.72 Å and 4 Pt at 2.84 Å", "Ni": "6 Ni (3 at 2.32 and 3 at 2.33 Å), 3 W at 2.72 Å and 3 Pt at 2.72 Å [icosahedron]", "Pt": "12 Ni at 2.72 Å and 4 W at 2.84 Å"}, "lowest_mixture_of_other_formulas": [{"formula": "WNi2Pt", "space_group": "Pnma", "share_of_atoms": 0.667, "formation_energy_eV_per_atom": -0.197, "structure_is_by_analogy": true}, {"formula": "Ni", "share_of_atoms": 0.333}], "energy_above_that_mixture_meV_per_atom": 22}, "notes_on_the_results": {"notes": ["DFT often gives a metal weak moments that the real one lacks, so this one's may not be real."]}, "run_times": {"relaxation_and_ground_state": ["The learned potential PET-OMat, first guess at the structure, which DFT may not use (6 atoms): 15 s on 4 vCPUs (AMD EPYC).", "r²SCAN single point, 7 runs (6 atoms): from 8 s (5×5×5 k-mesh, spin-polarised) to 26 s (12×12×12 k-mesh, spin-polarised) on 4 vCPUs (AMD EPYC), summing to 97 s.", "r²SCAN single point, 2 runs (12 atoms, spin-polarised): 12 s (432 k-points, light settings) and 22 s (864 k-points) on 16 vCPUs (AMD EPYC).", "r²SCAN relaxation (6 atoms, 8×8×8 k-mesh, spin-polarised, 5 steps): 16 s on 4 vCPUs (AMD EPYC).", "r²SCAN relaxation (12 atoms, 256 k-points, spin-polarised, 5 steps): 15 s on 16 vCPUs (AMD EPYC).", "r²SCAN single point, 3 runs (spin-polarised, light settings): from 2.2 min (6 atoms, 9×9×9 k-mesh) to 7.1 min (12 atoms, 432 k-points) on 4 vCPUs (AMD EPYC), summing to 16 min.", "r²SCAN single point (12 atoms, 432 k-points, spin-polarised, light settings): 2.2 min on 16 vCPUs (AMD EPYC).", "r²SCAN single point with band energies (6 atoms, 12×12×12 k-mesh, bands at 108 k-points, spin-polarised): 38 s on 4 vCPUs (AMD EPYC).", "r²SCAN single point with density of states (6 atoms, 7×7×7 k-mesh, 14×14×14 k-mesh for the density of states, spin-polarised): 21 s on 4 vCPUs (AMD EPYC).", "r²SCAN+SOC single point with density of states (6 atoms, 7×7×7 k-mesh, 14×14×14 k-mesh for the density of states): 32 s on 16 vCPUs (AMD EPYC).", "Together these used 2.2 vCPU-hours."]}}